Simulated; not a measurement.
{"formula": "C10H12I4N2Pb", "space_group": "P2_1/c", "property": "effective masses", "method": {"name": "r²SCAN+rVV10 without spin–orbit coupling or phonons, as the bare bands' conductivity masses, averaged over each edge's carriers at 300 K", "program": "The DFT code and BoltzTraP2 26.3.1", "known_error": "Without spin–orbit coupling, masses in compounds of Tl, Pb, Bi, Po or At can be far off, and in our tests on two lead chalcogenides were about four times the measured ones or more."}, "notes": ["The layers lie in the bc plane.", "A carrier's mass is the harmonic mean over directions.", "The distance to the next band is the least at one k-point, among the states within 0.1 eV of the edge.", "Spin–orbit coupling on its heavy atoms can change the masses markedly.", "Values are capped at 50 mₑ. A heavier mass is only rough, and the interpolation's noise can make it far too light.", "Coordinates of k are in the reciprocal axes of the conventional cell.", "The remaining notes are on the crystal's structure and ground state.", "Without spin–orbit coupling, the gap in r²SCAN+rVV10 of a halide of Tl or Pb is typically about 10% too narrow.", "With spin–orbit coupling a gap in r²SCAN+rVV10 is usually too narrow, so it needn't be nearer the real one than the gap without."], "caution": "The crystal's structure or ground state is in some doubt; see the notes after the results.", "structure": {"cell": {"a": 10.997, "b": 8.97, "c": 8.735, "beta": 90.28}, "sites": [["N", "4e", 0.2404, 0.0985, 0.4063], ["H", "4e", 0.1546, 0.065, 0.4363], ["H", "4e", 0.1999, 0.6093, 0.1159], ["H", "4e", 0.2474, 0.2127, 0.4307], ["H", "4e", 0.2486, 0.0846, 0.2879], ["H", "4e", 0.3545, 0.754, 0.2591], ["H", "4e", 0.429, 0.2161, 0.2877], ["Pb", "2a", 0, 0, 0], ["C", "4e", 0.2958, 0.5905, 0.0947], ["C", "4e", 0.3322, 0.0133, 0.4898], ["C", "4e", 0.3838, 0.6729, 0.1754], ["C", "4e", 0.456, 0.0429, 0.4585], ["C", "4e", 0.4949, 0.1505, 0.351], ["I", "4e", 0.0084, 0.6857, 0.8167], ["I", "4e", 0.2884, 0.0332, 0.0145]], "relaxed_in": "r²SCAN+rVV10", "starting_structure": "a measured one from the Crystallography Open Database"}, "values": {"electron_mass_mₑ": 0.5, "electron_masses_by_direction_mₑ": {"along c": 0.33, "along b": 0.34, "along a": "over 50"}, "electron_mass_within_layers_mₑ": 0.33, "electron_density_of_states_mass_mₑ": 1.2, "effective_density_of_conduction_states_at_300_K_per_cm3": 3.3e+19, "conduction_bottom_at": "zone-boundary point k = (0.5, 0, 0)", "distance_to_the_next_conduction_band_eV": 0.07, "hole_mass_mₑ": 0.64, "hole_masses_by_direction_mₑ": {"at 3° from c": 0.5, "along b": 0.51, "at 3° from the normal to the bc plane": 1.4}, "hole_mass_within_layers_mₑ": 0.5, "hole_density_of_states_mass_mₑ": 0.62, "effective_density_of_valence_states_at_300_K_per_cm3": 1.2e+19, "valence_top_at": "zone-boundary point k = (0.5, 0, 0)", "distance_to_the_next_valence_band_eV": 0.22}, "ground_state": {"method": "r²SCAN+rVV10", "program": "dft", "energy_above_hull_meV_per_atom": 130, "magnetic_order": "none"}, "notes_on_the_results": {"notes": ["Electrons, whose edge lies at the zone-boundary point k = (0.5, 0, 0): 0.33 mₑ along c, 0.34 along b and 95 along a, with a harmonic mean of 0.50. Within the layers the mass runs from 0.33 mₑ along c to 0.34 along b, with a harmonic mean of 0.33. Their density-of-states mass, with all bands and valleys, is 1.20 mₑ. At the edge's own wavevector, the next band lies 0.09 eV higher. Among the states within 0.1 eV of the edge, that vertical distance falls to about 0.07 eV.", "The remaining notes are on the crystal's structure and ground state.", "The ground state's band edges weren't searched for again with spin–orbit coupling, so its gap with that may be too wide."]}, "run_times": {"this_property": ["r²SCAN+rVV10 single point with band energies, 7 runs (58 atoms, 12 k-points): from 13 s (bands at 1 k-point) to 89 s (bands at 320 k-points) on 16 vCPUs (AMD EPYC), summing to 6.8 min.", "BoltzTraP2, band interpolation and Boltzmann transport (58 atoms, 8 bands, 686 irreducible k-points): 11 s on 4 vCPUs (AMD EPYC).", "Together these used 1.8 vCPU-hours."]}}